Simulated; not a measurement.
{"material": "Re(0001) on Ni₂Si(101) (Co₂Si structure)", "family": "metal films on silicides and a germanide", "design": {"metal": "Re(0001)", "substrate": "Ni2Si(101)"}, "interface": "Re(0001) on Ni₂Si(101) (Co₂Si structure)", "metal_structure": "hcp", "model": "A clean film on a clean face, at 0 K. It is strained to a common cell with at least six of its atoms to a layer, and never to a smaller one or a multiple of that, even where the two lattices match, so it usually meets the face at many different sites. The work of adhesion is the work to part them, or twice the metal's surface energy if that is less. The contact angle follows from it by the Young–Dupré equation.", "method": "r²SCAN+rVV10 with PAW at 450 eV, in the DFT code. The learned potential PET-MAD searched for the face's reconstruction and the film's placing, and DFT relaxed the lowest that it found, with the ceramic's lower half held and the film's outer layers rigid. There is no dipole correction. Each material's crystal and surface energy, and an insulator's band edges, were calculated once beforehand, and aren't among this design's timed runs.", "check_against_measurements": {"summary": "No measurement of wetting was found for these crystals, so the values are unchecked. On insulating oxides and halides, the same method's changes were 0.73 J/m² off, against 0.84 for predicting none.", "properties": {}}, "work_of_adhesion_J_per_m2": 4.57, "work_to_part_J_per_m2": 4.57, "work_to_part_before_sides_relax_J_per_m2": 4.99, "work_to_part_by_PET_MAD_J_per_m2": 4.13, "given_back_as_sides_relax_J_per_m2": {"film": 0.28, "ceramic": 0.13}, "contact_angle_degrees": 65, "metal_surface_energy_J_per_m2": 3.21, "ceramic_surface_energy_mean_of_both_faces_J_per_m2": 2.36, "first_layer_above_highest_ceramic_atom_angstrom": 1.85, "first_layer_to_nearest_ceramic_atom": {"Re–Si": {"least_angstrom": 2.39, "mean_angstrom": 2.72, "film_atoms": 10, "film_atoms_near_the_least": 8, "near_means_within_angstrom": 0.35}, "Re–Ni": {"least_angstrom": 2.52, "mean_angstrom": 2.62, "film_atoms": 10, "film_atoms_near_the_least": 10, "near_means_within_angstrom": 0.35}}, "in_the_top_angstrom_of_a_cell_of_the_bare_face": "2 Si and 3 Ni", "area_angstrom2": 63.1, "film_principal_strains": [0.0259, -0.0621], "angle_as_laid_between_film_shortest_in_plane_bond_and_face_shortest_repeat_degrees": 18.3, "k_mesh": [4, 3, 1], "crystals": ["Ni₂Si is indexed in Pnma, with a = 4.908 Å, b = 3.693 Å, c = 6.997 Å, as DFT relaxed it. It started from the Crystallography Open Database's entry 2310985, which PET-MAD relaxed first."], "structure_relaxed_by_PET_MAD": {"cell_angstrom": [[0.0, -7.386, 0.0], [8.547, -3.693, 0.0], [0.0, 0.0, 30.6]], "elements": ["Si", "Si", "Ni", "Ni", "Ni", "Ni", "Ni", "Ni", "Si", "Si", "Ni", "Ni", "Ni", "Ni", "Si", "Si", "Ni", "Ni", "Ni", "Ni", "Ni", "Ni", "Si", "Si", "Si", "Si", "Ni", "Ni", "Ni", "Ni", "Ni", "Ni", "Si", "Si", "Ni", "Ni", "Ni", "Ni", "Si", "Si", "Ni", "Ni", "Ni", "Ni", "Ni", "Ni", "Si", "Si", "Si", "Si", "Ni", "Ni", "Ni", "Ni", "Ni", "Ni", "Si", "Si", "Ni", "Ni", "Ni", "Ni", "Si", "Si", "Ni", "Ni", "Ni", "Ni", "Ni", "Ni", "Si", "Si", "Re", "Re", "Re", "Re", "Re", "Re", "Re", "Re", "Re", "Re", "Re", "Re", "Re", "Re", "Re", "Re", "Re", "Re", "Re", "Re", "Re", "Re", "Re", "Re", "Re", "Re", "Re", "Re", "Re", "Re", "Re", "Re", "Re", "Re", "Re", "Re", "Re", "Re", "Re", "Re"], "positions_angstrom": [[3.982, -6.465, 5.5], [3.982, -2.772, 5.5], [5.593, -4.619, 5.728], [5.593, -8.312, 5.728], [1.741, -6.465, 6.047], [1.741, -2.772, 6.047], [8.188, -4.619, 5.968], [8.188, -8.312, 5.968], [6.932, -6.465, 5.98], [6.932, -10.159, 5.98], [3.382, -4.618, 6.659], [3.382, -8.312, 6.659], [5.081, -6.464, 7.516], [5.081, -2.771, 7.516], [1.294, -4.617, 7.457], [1.294, -0.924, 7.457], [8.478, -10.157, 7.761], [8.478, -6.464, 7.761], [6.675, -4.617, 7.993], [6.675, -8.31, 7.993], [2.605, -6.464, 8.396], [2.605, -2.771, 8.396], [4.388, -4.617, 8.668], [4.388, -8.31, 8.668], [6.897, -6.463, 9.381], [6.897, -10.157, 9.381], [0.116, -4.617, 9.55], [0.116, -0.924, 9.55], [4.588, -6.463, 10.061], [4.588, -2.77, 10.061], [2.656, -4.617, 10.109], [2.656, -8.31, 10.109], [1.299, -6.463, 10.306], [1.299, -2.77, 10.306], [6.222, -4.616, 10.574], [6.222, -8.31, 10.574], [7.855, -6.458, 11.456], [7.845, -10.162, 11.452], [4.239, -4.619, 11.768], [4.259, -8.317, 11.791], [2.896, -6.473, 11.986], [2.886, -2.774, 11.984], [0.972, -4.634, 11.972], [0.961, -0.905, 11.981], [5.49, -6.442, 12.388], [5.469, -2.798, 12.419], [7.201, -4.615, 12.691], [7.211, -8.312, 12.659], [1.076, -6.48, 13.398], [1.016, -2.75, 13.324], [2.872, -4.634, 13.726], [2.856, -8.333, 13.717], [7.26, -6.472, 14.079], [7.294, -10.145, 14.071], [5.531, -4.621, 14.292], [5.488, -8.315, 14.156], [4.173, -6.461, 14.34], [4.202, -2.785, 14.462], [0.37, -4.6, 14.453], [0.359, -0.932, 14.569], [2.208, -6.524, 15.416], [2.132, -2.804, 15.318], [7.042, -4.638, 16.116], [7.046, -8.296, 15.946], [5.635, -6.52, 16.091], [5.762, -2.78, 16.141], [3.791, -4.603, 16.162], [3.904, -8.34, 16.099], [8.392, -6.471, 16.251], [8.44, -10.088, 16.242], [1.447, -4.687, 16.414], [1.577, -0.988, 16.504], [6.607, -13.328, 18.339], [7.394, -10.738, 18.429], [8.302, -8.172, 18.292], [9.115, -13.01, 18.551], [10.009, -10.371, 18.342], [10.943, -15.153, 18.513], [11.706, -12.613, 18.46], [12.556, -10.008, 18.216], [13.416, -14.791, 18.344], [5.682, -8.468, 18.15], [6.897, -7.505, 20.509], [7.72, -12.269, 20.632], [8.612, -9.715, 20.574], [9.452, -14.53, 20.645], [10.317, -11.903, 20.624], [11.186, -9.362, 20.595], [12.038, -14.133, 20.658], [12.899, -11.541, 20.532], [13.726, -16.363, 20.515], [6.03, -10.043, 20.586], [6.603, -13.299, 22.875], [7.457, -10.714, 22.875], [8.312, -8.129, 22.875], [9.167, -12.93, 22.875], [10.021, -10.345, 22.875], [10.876, -15.146, 22.875], [11.731, -12.561, 22.875], [12.585, -9.975, 22.875], [13.44, -14.777, 22.875], [5.748, -8.498, 22.875], [6.888, -7.513, 25.1], [7.742, -12.314, 25.1], [8.597, -9.729, 25.1], [9.452, -14.53, 25.1], [10.306, -11.945, 25.1], [11.161, -9.36, 25.1], [12.016, -14.161, 25.1], [12.87, -11.576, 25.1], [13.725, -16.377, 25.1], [6.033, -10.098, 25.1]]}, "structure_relaxed_by_DFT": {"cell_angstrom": [[0.0, -7.386, 0.0], [8.547, -3.693, 0.0], [0.0, 0.0, 30.6]], "elements": ["Si", "Si", "Ni", "Ni", "Ni", "Ni", "Ni", "Ni", "Si", "Si", "Ni", "Ni", "Ni", "Ni", "Si", "Si", "Ni", "Ni", "Ni", "Ni", "Ni", "Ni", "Si", "Si", "Si", "Si", "Ni", "Ni", "Ni", "Ni", "Ni", "Ni", "Si", "Si", "Ni", "Ni", "Ni", "Ni", "Si", "Si", "Ni", "Ni", "Ni", "Ni", "Ni", "Ni", "Si", "Si", "Si", "Si", "Ni", "Ni", "Ni", "Ni", "Ni", "Ni", "Si", "Si", "Ni", "Ni", "Ni", "Ni", "Si", "Si", "Ni", "Ni", "Ni", "Ni", "Ni", "Ni", "Si", "Si", "Re", "Re", "Re", "Re", "Re", "Re", "Re", "Re", "Re", "Re", "Re", "Re", "Re", "Re", "Re", "Re", "Re", "Re", "Re", "Re", "Re", "Re", "Re", "Re", "Re", "Re", "Re", "Re", "Re", "Re", "Re", "Re", "Re", "Re", "Re", "Re", "Re", "Re", "Re", "Re"], "positions_angstrom": [[3.982, -6.465, 5.5], [3.982, -2.772, 5.5], [5.593, -4.619, 5.728], [5.593, -8.312, 5.728], [1.741, -6.465, 6.047], [1.741, -2.772, 6.047], [8.188, -4.619, 5.968], [8.188, -8.312, 5.968], [6.932, -6.465, 5.98], [6.932, -10.159, 5.98], [3.382, -4.618, 6.659], [3.382, -8.312, 6.659], [5.081, -6.464, 7.516], [5.081, -2.771, 7.516], [1.294, -4.617, 7.457], [1.294, -0.924, 7.457], [8.478, -10.157, 7.761], [8.478, -6.464, 7.761], [6.675, -4.617, 7.993], [6.675, -8.31, 7.993], [2.605, -6.464, 8.396], [2.605, -2.771, 8.396], [4.388, -4.617, 8.668], [4.388, -8.31, 8.668], [6.897, -6.463, 9.381], [6.897, -10.157, 9.381], [0.116, -4.617, 9.55], [0.116, -0.924, 9.55], [4.588, -6.463, 10.061], [4.588, -2.77, 10.061], [2.656, -4.617, 10.109], [2.656, -8.31, 10.109], [1.299, -6.463, 10.306], [1.299, -2.77, 10.306], [6.222, -4.616, 10.574], [6.222, -8.31, 10.574], [7.849, -6.465, 11.444], [7.842, -10.168, 11.437], [4.234, -4.623, 11.731], [4.251, -8.322, 11.757], [2.892, -6.477, 11.958], [2.885, -2.779, 11.966], [0.96, -4.639, 11.976], [0.945, -0.915, 11.993], [5.453, -6.446, 12.422], [5.448, -2.804, 12.436], [7.184, -4.624, 12.663], [7.207, -8.322, 12.638], [1.149, -6.492, 13.422], [1.086, -2.757, 13.356], [2.912, -4.647, 13.694], [2.894, -8.33, 13.693], [7.317, -6.484, 14.029], [7.351, -10.159, 14.027], [5.554, -4.631, 14.285], [5.502, -8.329, 14.146], [4.185, -6.469, 14.411], [4.204, -2.798, 14.468], [0.42, -4.614, 14.445], [0.385, -0.94, 14.558], [2.224, -6.524, 15.454], [2.162, -2.808, 15.352], [7.04, -4.64, 16.102], [7.101, -8.316, 15.855], [5.701, -6.555, 16.075], [5.792, -2.763, 16.105], [3.806, -4.595, 16.125], [3.91, -8.345, 16.07], [8.387, -6.468, 16.237], [8.444, -10.12, 16.237], [1.455, -4.687, 16.426], [1.582, -0.99, 16.506], [6.628, -13.306, 18.351], [7.408, -10.719, 18.453], [8.33, -8.163, 18.313], [9.141, -12.992, 18.566], [10.045, -10.346, 18.356], [10.985, -15.109, 18.5], [11.759, -12.574, 18.479], [12.594, -9.984, 18.144], [13.445, -14.762, 18.338], [5.723, -8.416, 18.084], [6.922, -7.466, 20.477], [7.749, -12.223, 20.622], [8.65, -9.664, 20.557], [9.485, -14.489, 20.609], [10.342, -11.855, 20.593], [11.222, -9.312, 20.542], [12.069, -14.074, 20.619], [12.929, -11.496, 20.48], [13.751, -16.304, 20.487], [6.062, -9.985, 20.542], [6.626, -13.287, 22.865], [7.481, -10.702, 22.865], [8.336, -8.116, 22.865], [9.19, -12.918, 22.865], [10.045, -10.332, 22.865], [10.9, -15.133, 22.865], [11.754, -12.548, 22.865], [12.609, -9.963, 22.865], [13.464, -14.764, 22.865], [5.772, -8.486, 22.865], [6.911, -7.501, 25.09], [7.766, -12.302, 25.09], [8.621, -9.717, 25.09], [9.475, -14.518, 25.09], [10.33, -11.933, 25.09], [11.185, -9.347, 25.09], [12.039, -14.148, 25.09], [12.894, -11.563, 25.09], [13.749, -16.364, 25.09], [6.057, -10.086, 25.09]]}, "run_times": ["search of a film's placings with PET-MAD (112 atoms): 96 s on 16 vCPUs (AMD EPYC).", "r²SCAN+rVV10 relaxation of a slab, 5 runs (40 to 112 atoms): 48 to 970 s each on 16 vCPUs (AMD EPYC, Intel Xeon)."]}